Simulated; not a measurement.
{"formula": "Zn2(TeO3)Br2", "space_group": "Pccn", "property": "barrier to an ion's migration", "of": {"ion": "Br", "charge": -1, "mechanism": "vacancy", "path": "the easiest"}, "method": {"name": "HSE06 in a supercell, on paths from nudged elastic bands in the learned potential PET-MAD", "program": "The DFT code, with UPET 0.3.1 and ASE 3.30 for the paths", "known_error": "In our tests on 21 barriers of charged defects in insulators, nearly all of them vacancies, HSE06 missed the measured one by 0.16 eV on average and was too low in 17, where r²SCAN missed by 0.13 eV."}, "notes": ["The barrier is the least energy, above the lowest form of one isolated vacancy, at which the hops that were found join into an endless path. The energy to make the vacancy, its binding to other defects, and zero-point motion are left out.", "The potential's own figures come from structures that the learned potential PET-MAD relaxed and DFT didn't. The potential was trained on r²SCAN, and has no notion of charge.", "HSE06 samples the supercell's whole zone with one special k-point.", "An element's sites are numbered in the order in which the structure lists them.", "The search follows a limited number of forms and hops, and can miss a lower path.", "Fixed settings of the search for hops, unless a run says otherwise: BFGS relaxes the defect's forms to 0.015 eV/Å or for 150 steps, whichever comes first. Each hop is first relaxed halfway along, in up to 5 of the roomiest ways past the atoms in between. Only hops that may bear on a barrier, and a few more, get a band, by one of those ways. Another way gets one only if its middle lies below that band's top, so a lower way can be missed. A band starts with 5 to 9 images between its ends, and has springs of 1 eV/Å² and the improved tangent. FIRE moves it to 0.3 eV/Å or for 25 steps, and then, with its top image climbing and looser limits for the others, to 0.04 eV/Å or for 80 steps. A band that passes a resting place is split there. A top image that hasn't settled is then moved on its own, by BFGS. A hop is given up if its ends relax to other places, if over 0.12 eV/Å is left on its top image, or if an atom jumps over 2.2 Å between images. In a larger cell BFGS relaxes each form and saddle to 0.01 eV/Å or for 110 steps, with a saddle kept from moving along its unstable mode, or along its band if none is found. It counts as lost there if its fastest atom's distance to one of its 4 nearest neighbours changes by over 0.3 Å. Any band still running 120 minutes into the search is stopped, and so is any relaxation at 180 minutes.", "Fixed settings of the denser bands in PET-MAD: up to 12 hops that still have no saddle, and may decide the easiest path or the barrier that was asked for, get such bands from two starts, and keep the lower. Those have 7 to 35 images between their ends, whatever number the run has set, and springs of 5 eV/Å². FIRE moves them whole for up to 250 steps, and only then do their top images climb, by BFGS. They are given up 220 minutes into the search, and in this potential the search's other two limits on time are 180 minutes longer than usual.", "Fixed settings of DFT's correction of a hop: it takes up to 10 quasi-Newton steps, which start from the potential's force constants and move no atom over 0.2 Å. They end once the next is predicted to change the energy by under 0.02 eV, or 0.06 after the last that is allowed, and that change is added. A saddle whose first forces reach 0.15 eV/Å (rms) is also tested by a step off it, if any step is left. HSE06 takes its own such steps after the semilocal functional's, from that one's geometry and force constants wherever it has settled the cell.", "The values leave out spin–orbit coupling.", "The remaining notes are on the crystal's structure and ground state.", "The gap in r²SCAN+rVV10 is typically 20 to 30% too narrow, by our tests.", "With spin–orbit coupling a gap in r²SCAN+rVV10 is usually too narrow, so it needn't be nearer the real one than the gap without."], "caution": "Some of these results are doubtful; see the notes after them.", "values": {"barrier_eV": 0.68, "path_crosses_the_crystal": "along c", "hops_calculated_in_DFT": [{"between": "Br1 and Br1", "length_Å": 4.01, "direction": "in the bc plane", "saddle_above_the_lowest_form_eV": 0.68}, {"between": "Br2 and Br2", "length_Å": 3.92, "direction": "in the ac plane", "saddle_above_the_lowest_form_eV": 0.85}], "energy_above_the_lowest_form_eV": {"Br1": 0.0, "Br2": 0.02}, "neighbours_of_the_moving_ion": {"at_the_limiting_saddle": "1 Zn at 2.52 Å and 3 O at 3.19 to 3.68 Å", "nearest_other_atom_there": "Te at 3.25 Å", "nearest_Zn_there_had_they_not_moved": "2.94 Å", "nearest_Zn_when_it_is_on_its_lattice_site": "1 at 2.35 Å"}, "by_the_learned_potential_alone": {"barrier_without_size_correction_eV": 0.74, "energies_along_the_limiting_hop_without_size_correction_eV": [0.0, 0.1, 0.74, 0.65, 0.55, 0.42, 0.26, 0.1, 0.01], "limiting_hop_bows_by_Å": 0.4}}, "structure": {"cell": {"a": 10.487, "b": 15.97, "c": 7.647}, "sites": [["Zn", "8e", 0.0089, 0.1078, 0.1591], ["Zn", "8e", 0.2361, 0.0237, 0.3998], ["Te", "8e", 0.0286, 0.0945, 0.7104], ["Br", "8e", 0.0877, 0.2122, 0.3471], ["Br", "8e", 0.2078, 0.6287, 0.4423], ["O", "8e", 0.0575, 0.0108, 0.3065], ["O", "8e", 0.0893, 0.0778, 0.94], ["O", "8e", 0.1895, 0.0535, 0.6447]], "relaxed_in": "r²SCAN+rVV10", "starting_structure": "a measured one from the Crystallography Open Database"}, "ground_state": {"method": "r²SCAN+rVV10", "program": "dft", "energy_above_hull_meV_per_atom": 0, "magnetic_order": "none"}, "notes_on_the_results": {"notes": ["The supercell has 128 atoms and repeats every 13.0 Å, with the crystal's lattice held. The vacancy is made by removing Br⁻, against a uniform background charge, so no polaron goes with it. The lattice is r²SCAN+rVV10's, and HSE06's own could give another barrier. Nothing is added to HSE06 for the dispersion forces that the ground state's method has. The potential has no notion of charge, so its own energies may be those of another charge.", "As the potential relaxes it in this supercell, without DFT, the vacancy is lowest at Br1. It is 0.12 eV higher at Br2 (1 atom of Zn has moved 1.1 Å).", "The potential, which knows no charge, moves atoms of another element by over 0.7 Å, so DFT also started the charged vacancy without that move. From both starts DFT left those atoms in the same places, to within 0.6 Å, though these needn't be where the potential put them.", "The barrier isn't corrected for the strain between the defect and its periodic copies, which is often worth 0.1 eV. The potential's correction, from a cell of 256 atoms (15.3 Å), wasn't applied, since its energies shift there against each other by up to 0.19 eV, which for an anion's vacancy may come from a change of its charge in the potential, and not from strain.", "For comparison, r²SCAN+rVV10 by the DFT code puts the limiting saddle 0.73 eV above the same form of the vacancy, in the same supercell, where HSE06 has 0.68. r²SCAN+rVV10's forces were already small for the vacancy and the saddle, which it left as the potential had relaxed them.", "On the vacancy as the potential had relaxed it, HSE06 found forces of 0.36 eV/Å (rms), and took 1 step, which moved atoms by up to 0.06 Å. On the saddle as the potential had relaxed it, HSE06 found forces of 0.36 eV/Å (rms), and took 1 step, which moved atoms by up to 0.06 Å.", "Of 12 candidate hops, the potential has a finished band for 11. With no correction for the cell's size, it has the limiting hop's top at 0.74 eV. The lowest hops that this calculation left to the potential are one from Br1 to Br2, of 4.03 Å, with its top at 0.35 eV; one from Br1 to Br2, of 4.32 Å, at 0.97 eV; one from Br1 to Br1, of 3.61 Å in the ab plane, at 1.01 eV. Those with no finished band include one from Br2 to Br2, of 6.06 Å, whose roughly relaxed middle lies at 6.00 eV.", "HSE06's barrier was sought only for the easiest path. In the semilocal functional, the easiest path takes 0.73 eV, and joining hops into one network in all three directions takes 3.87 eV with a size correction, by a calculation that rests partly on structures which only the potential relaxed. The search tries no hop longer than 6.3 Å, and the 3.87 eV hop is nearly that long, so it may have missed a lower path.", "To the potential this lattice is squeezed, with a mean pressure of 0.9 GPa, which can shift its own values.", "In the supercell the potential has 0.74 eV for the saddle that limits its own easiest path, and on the same structures, with no atom moved, a second potential, PET-OMat, has 0.59 eV.", "The remaining notes are on the crystal's structure and ground state.", "The ground state's band edges weren't searched for again with spin–orbit coupling, so its gap with that may be too wide."]}, "run_times": {"this_property": ["HSE06 single point (64 atoms, 2 k-points): 36 s on 16 vCPUs (Intel Xeon).", "HSE06 single point, 14 runs (127 atoms, 1 k-point, charged cell): 2.5 to 5.5 min each on 32 vCPUs (Intel Xeon), summing to 51 min.", "r²SCAN+rVV10 single point (64 atoms, 2 k-points): 11 s on 4 vCPUs (AMD EPYC).", "r²SCAN+rVV10 single point, 18 runs (127 atoms, 1 k-point, charged cell): 15 to 38 s each on 16 vCPUs, summing to 7.1 min.", "The learned potential PET-MAD, relaxations and nudged elastic bands for a vacancy's hops, then single points of the smaller cell in PET-OMat (127 atoms, at least 11 paths, minima and saddles relaxed again with 255 atoms): 56 min on 16 vCPUs (AMD EPYC).", "The learned potential PET-MAD, finite-difference Hessian to precondition DFT's steps, 6 runs (127 atoms): 1.9 to 2.2 min each on 4 vCPUs (Intel Xeon), summing to 12 min.", "Together these used 45 vCPU-hours."]}}